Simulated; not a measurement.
{"property": "hyperfine couplings of a paramagnetic defect, as ESR and ENDOR would see them", "host": "diamond", "formula": "C", "defect": "Al on a site of C next to O on a site of C", "symbol": "Al_C–O_C", "charge": 0, "spin_S": "1/2", "method": "Every coupling is calculated by DFT, and not measured, in the plane-wave PAW program VASP 6.6.1 (a patched build), with the tensors as in Szász, Hornos, Marsman and Gali (Phys. Rev. B 88, 075202). Each is under its method's name: the screened hybrid HSE06; DD-PBE0, an unscreened hybrid with a share of 1/ε∞ = 0.173 of exact exchange (with ε∞ from r²SCAN in our DFT code); the meta-GGA r²SCAN; or the GGA PBEsol. With less exact exchange a trapped carrier tends to spread further. The cell has 216 sites, on r²SCAN's lattice from our DFT code, with the Γ point alone, a cutoff of 400 eV and the PAW files Al_GW, C and O. The starting structure and the spin came from an earlier search over sites, shapes and spins, in r²SCAN and HSE06 in our DFT code. HSE06 relaxed it at that spin, aiming at forces under 0.05 eV/Å. Each method was then made self-consistent at that one structure and spin, from HSE06's orbitals. The contact term includes VASP's perturbative term for the core's polarisation at C and O, which VASP finds with a GGA's potential in every method. It leaves out the frozen core's polarisation at Al. The calculation is scalar-relativistic, with no spin–orbit coupling, and so has no g shift and no orbital term. It has no vibrations either. Nuclear spins, moments and abundances are from EasySpin's table, after Stone (IAEA INDC(NDS)-0658 and 0650).", "lab_check": "For nuclei other than transition-metal guests' own, the method passed its check against 73 measured couplings of 45 centres: HSE06's median error in a coupling's size was 7%, with 65 within 30%. DD-PBE0's was 7%, r²SCAN's 10% and PBEsol's 19%. HSE06's median error in 16 measured quadrupole couplings' sizes was 8%, and 58 of 71 centres had the point group of their source's model. Signs weren't checked, and many of the measured values were read from abstracts or from others' tables. Another 8 measured centres have no finished calculation.", "known_error": "In tests in HSE06 on a few centres, the largest coupling of the atom with the most spin changed by up to 7% in a cell twice as large (5 centres, in SiC, AlN, Si₃N₄ and HfO₂), by up to 3% with a higher cutoff and finer grids (9 centres), and by under 1% when relaxed further (10). In the first two of those tests, weaker couplings changed by up to 11% and 6%. All of those were at the Γ point. For five more centres in smaller cells of InGaZnO₄, In₂O₃ and ZnO, three of them at a mean-value point, the higher cutoff and finer grids changed none by over 4%. In narrower gaps the spin reaches further, and the errors are larger: for Se⁺ in Si, in PBEsol, 512 sites on a mesh changed the nearest Si's coupling by about 20%, and a weaker one by over a factor of two. Each PAW file was tested on a few small radicals or free ions, against all-electron X2C in PySCF in the same functional, with the coupling's operator by our own code. Each isotope below has VASP's error in a for the worst test with s-like spin, and for the worst with pure p or d spin, whose a comes from polarisation alone, where there was such a test. Those errors are percentages of the all-electron HSE06 value, and a positive one lies on the side away from zero. With p or d spin, much of r²SCAN's and PBEsol's difference from HSE06 in a is this error in the core's treatment, so b and the atoms' spins compare the functionals more fairly. The field gradients weren't tested in that way. Quadrupole couplings of B, Zn, Ga, Ge and In may be somewhat off. Searching 61 defects again, with three times the random moves, found a lower state at 7 of their 183 stable charges (4%).", "definitions": "Couplings are for H = S·A·I, with the state's whole spin S, and include the sign of the isotope's magnetic moment. The isotropic part a is the contact term. The axial part b is half of the dipolar principal value of largest size, so an axial tensor has a + 2b along its axis and a − b across it. At g = 2, 28.0 MHz splits a line by 1 mT. Vzz is the electric field gradient's principal value of largest size, and η is |Vxx − Vyy|/|Vzz|. In the methods other than HSE06, b and Vzz are from the principal values whose axes lie nearest to HSE06's. An atom's spin is the net spin, in electrons, of all the space that is nearer to it than to any other atom, so a vacancy's is shared among its neighbours. The parts by angular momentum are those within its PAW sphere, which misses much of a diffuse orbital and can take in some of a neighbour's. Places are in Å from the defect's middle. They and the axes are in the Cartesian frame of the primitive cell below. A small v is a vacancy.", "notes": ["The quadrupole coupling of Al may be somewhat too small, through its PAW file."], "structure_in_HSE06": {"in_words": "One O lies 0.38 Å from a 4-fold site of C, with 2 C at 1.45 Å and 1 Al at 1.71 Å. One Al lies on a 4-fold site of C, with 1 O at 1.71 Å and 3 C at 1.77 to 1.80 Å. Those two atoms are 1.71 Å apart.", "atoms_as_element_x_y_z_spin": ["O -0.41 0.62 -0.41 0.09", "Al 0.41 -0.62 0.41 0.01", "C -1.33 1.27 0.51 0.01", "C 0.51 1.27 -1.33 0.01", "C 1.47 -1.65 -0.57 0.00", "C -0.57 -1.65 1.47 0.00", "C 1.47 0.38 1.47 0.00", "C -1.46 -0.85 -1.46 0.67"]}, "spin_on_all_atoms_by_element": {"HSE06": {"Al": 0.01, "C": 0.9, "O": 0.09}, "DD-PBE0": {"Al": 0.01, "C": 0.9, "O": 0.09}, "r²SCAN": {"Al": 0.01, "C": 0.91, "O": 0.09}, "PBEsol": {"Al": 0.01, "C": 0.9, "O": 0.09}}, "isotopes": {"¹⁷O": {"I": "5/2", "γ/2π_MHz/T": -5.774, "Q_barn": -0.0256, "natural_abundance_percent": 0.038, "tests_on_radicals": {"with s-like spin": {"all_electron_a_in_HSE06_MHz": -275, "VASP's_error_percent": {"HSE06": 3, "r²SCAN": 15, "PBEsol": 6}}, "with pure p spin": {"all_electron_a_in_HSE06_MHz": -58.8, "VASP's_error_percent": {"HSE06": 5, "r²SCAN": 69, "PBEsol": 19}}, "VASP's_error_in_b_in_HSE06_percent": 2}}, "²⁷Al": {"I": "5/2", "γ/2π_MHz/T": 11.103, "Q_barn": 0.1466, "natural_abundance_percent": 100.0, "tests_on_radicals": {"with s-like spin": {"all_electron_a_in_HSE06_MHz": 640, "VASP's_error_percent": {"HSE06": -1, "r²SCAN": -5, "PBEsol": 0}}, "with pure p spin": {"all_electron_a_in_HSE06_MHz": -118, "VASP's_error_percent": {"HSE06": 4, "r²SCAN": 11, "PBEsol": -4}}, "VASP's_error_in_b_in_HSE06_percent": 0}}, "¹³C": {"I": "1/2", "γ/2π_MHz/T": 10.708, "natural_abundance_percent": 1.07, "tests_on_radicals": {"with s-like spin": {"all_electron_a_in_HSE06_MHz": 288, "VASP's_error_percent": {"HSE06": 1, "r²SCAN": 9, "PBEsol": 5}}, "with pure p spin": {"all_electron_a_in_HSE06_MHz": 83.2, "VASP's_error_percent": {"HSE06": 5, "r²SCAN": 40, "PBEsol": 19}}, "VASP's_error_in_b_in_HSE06_percent": 3}}}, "about_the_shells": "No symmetry was imposed on the runs. The approximate point group has those of the crystal's operations that keep the nearby atoms within 0.07 Å (0.2 Å in a flexible network, if its bonds match), and the main spins and their couplings within 15%, in HSE06 or on a mesh if one was run. Spins and tensors are averaged over it, since the supercell and its k-point often have less symmetry than the defect. Where they split like nuclei by more than that, the group found is too low. A shell is the nuclei of one element that lie about as far from the defect's middle and whose principal values match within about 5% of the largest, by symmetry or by chance. Its values are their mean, and its place, neighbours and axis are those of one of them. Only the defect's own atoms, those with the most spin and the most strongly coupled are given, and none that lies nearly as close to the defect's image in the next cell. The values are for one frozen structure, whose spin can be gathered on fewer atoms than ESR finds. A real centre that hops or tunnels between like distortions shows their average, and one on another of the host's sites may differ.", "approximate_point_group": "Cs", "shells": [{"nucleus": "¹⁷O", "count": 1, "role": "the defect's own", "place_Å": "-0.41 0.62 -0.41", "from_the_nearest_atom_with_the_most_spin_Å": 2.09, "neighbours": "2 C at 1.45 Å and 1 Al at 1.71 Å", "spin_on_each_atom": {"HSE06": 0.09, "DD-PBE0": 0.09, "r²SCAN": 0.088, "PBEsol": 0.092}, "spin_in_its_sphere_in_HSE06": {"s": 0.018, "p": 0.056}, "isotropic_a_MHz": {"HSE06": -179, "DD-PBE0": -182, "r²SCAN": -184, "PBEsol": -196}, "core's_part_of_a_in_HSE06_MHz": 7.5, "axial_b_MHz": {"HSE06": -13.0, "DD-PBE0": -12.9, "r²SCAN": -12.7, "PBEsol": -12.3}, "principal_values_in_HSE06_MHz": [-205, -167, -166], "axis_of_b_in_HSE06": "0.51 0.69 0.51", "quadrupole_coupling_eQVzz/h_MHz": {"HSE06": -11.0, "DD-PBE0": -10.9, "r²SCAN": -11.0, "PBEsol": -10.5}, "η_in_HSE06": 0.77}, {"nucleus": "²⁷Al", "count": 1, "role": "the defect's own", "place_Å": "0.41 -0.62 0.41", "from_the_nearest_atom_with_the_most_spin_Å": 2.66, "neighbours": "1 O at 1.71 Å and 3 C at 1.77 to 1.80 Å", "spin_on_each_atom": {"HSE06": 0.007, "DD-PBE0": 0.008, "r²SCAN": 0.006, "PBEsol": 0.01}, "spin_in_its_sphere_in_HSE06": {"d": 0.001}, "isotropic_a_MHz": {"HSE06": -3.48, "DD-PBE0": -3.06, "r²SCAN": -3.34, "PBEsol": -0.73}, "axial_b_MHz": {"HSE06": 1.26, "DD-PBE0": 1.29, "r²SCAN": 1.16, "PBEsol": 1.37}, "principal_values_in_HSE06_MHz": [-5.1, -4.39, -0.96], "axis_of_b_in_HSE06": "0.69 -0.22 0.69", "quadrupole_coupling_eQVzz/h_MHz": {"HSE06": 23.6, "DD-PBE0": 23.6, "r²SCAN": 22.9, "PBEsol": 23.1}, "η_in_HSE06": 0.13}, {"nucleus": "¹³C", "count": 1, "role": "the one with the most spin in HSE06", "place_Å": "-1.46 -0.85 -1.46", "neighbours": "3 C at 1.48 to 1.50 Å", "spin_on_each_atom": {"HSE06": 0.667, "DD-PBE0": 0.653, "r²SCAN": 0.668, "PBEsol": 0.594}, "spin_in_its_sphere_in_HSE06": {"s": 0.035, "p": 0.425}, "isotropic_a_MHz": {"HSE06": 146, "DD-PBE0": 135, "r²SCAN": 194, "PBEsol": 102}, "core's_part_of_a_in_HSE06_MHz": -93.2, "axial_b_MHz": {"HSE06": 77.9, "DD-PBE0": 76.8, "r²SCAN": 80.4, "PBEsol": 70.0}, "principal_values_in_HSE06_MHz": [302, 68.9, 68.3], "axis_of_b_in_HSE06": "0.57 0.59 0.57"}, {"nucleus": "¹³C", "count": 2, "place_Å": "-3.12 -2.46 -1.32", "from_the_nearest_atom_with_the_most_spin_Å": 2.32, "neighbours": "4 C at 1.53 to 1.55 Å", "spin_on_each_atom": {"HSE06": 0.042, "DD-PBE0": 0.042, "r²SCAN": 0.042, "PBEsol": 0.042}, "spin_in_its_sphere_in_HSE06": {"s": 0.006, "p": 0.024}, "isotropic_a_MHz": {"HSE06": 42.6, "DD-PBE0": 41.6, "r²SCAN": 45.9, "PBEsol": 38.9}, "core's_part_of_a_in_HSE06_MHz": -4.28, "axial_b_MHz": {"HSE06": 5.03, "DD-PBE0": 5.03, "r²SCAN": 5.19, "PBEsol": 4.94}, "principal_values_in_HSE06_MHz": [52.7, 37.7, 37.4], "axis_of_b_in_HSE06": "0.61 0.60 0.51"}, {"nucleus": "¹³C", "count": 1, "place_Å": "-3.11 -0.65 -3.11", "from_the_nearest_atom_with_the_most_spin_Å": 2.34, "neighbours": "4 C at 1.53 to 1.55 Å", "spin_on_each_atom": {"HSE06": 0.029, "DD-PBE0": 0.029, "r²SCAN": 0.029, "PBEsol": 0.029}, "spin_in_its_sphere_in_HSE06": {"s": 0.004, "p": 0.016}, "isotropic_a_MHz": {"HSE06": 29.3, "DD-PBE0": 28.5, "r²SCAN": 31.7, "PBEsol": 26.3}, "core's_part_of_a_in_HSE06_MHz": -2.88, "axial_b_MHz": {"HSE06": 3.53, "DD-PBE0": 3.52, "r²SCAN": 3.62, "PBEsol": 3.4}, "principal_values_in_HSE06_MHz": [36.3, 26.0, 25.4], "axis_of_b_in_HSE06": "0.62 0.48 0.62"}, {"nucleus": "¹³C", "count": 2, "place_Å": "-0.43 -1.58 -2.23", "from_the_nearest_atom_with_the_most_spin_Å": 1.48, "neighbours": "4 C at 1.48 to 1.55 Å", "spin_on_each_atom": {"HSE06": -0.001, "DD-PBE0": 0.002, "r²SCAN": -0.005, "PBEsol": 0.009}, "spin_in_its_sphere_in_HSE06": {"s": -0.004, "p": -0.015}, "isotropic_a_MHz": {"HSE06": -26.9, "DD-PBE0": -25.0, "r²SCAN": -27.3, "PBEsol": -19.7}, "core's_part_of_a_in_HSE06_MHz": 2.76, "axial_b_MHz": {"HSE06": 1.34, "DD-PBE0": 1.42, "r²SCAN": 1.37, "PBEsol": 1.57}, "principal_values_in_HSE06_MHz": [-29.1, -27.4, -24.2], "axis_of_b_in_HSE06": "-0.41 0.62 0.67"}, {"nucleus": "¹³C", "count": 1, "place_Å": "-2.21 0.22 -2.21", "from_the_nearest_atom_with_the_most_spin_Å": 1.5, "neighbours": "4 C at 1.50 to 1.55 Å", "spin_on_each_atom": {"HSE06": -0.007, "DD-PBE0": -0.006, "r²SCAN": -0.011, "PBEsol": 0.001}, "spin_in_its_sphere_in_HSE06": {"s": -0.004, "p": -0.017}, "isotropic_a_MHz": {"HSE06": -24.6, "DD-PBE0": -22.4, "r²SCAN": -24.4, "PBEsol": -16.6}, "core's_part_of_a_in_HSE06_MHz": 3.23, "axial_b_MHz": {"HSE06": -0.79, "DD-PBE0": -0.85, "r²SCAN": -0.7, "PBEsol": -1.03}, "principal_values_in_HSE06_MHz": [-26.2, -24.5, -23.0]}, {"nucleus": "¹³C", "count": 2, "place_Å": "-4.00 -3.33 -0.42", "from_the_nearest_atom_with_the_most_spin_Å": 3.7, "neighbours": "4 C at 1.53 to 1.54 Å", "spin_on_each_atom": {"HSE06": 0.011, "DD-PBE0": 0.011, "r²SCAN": 0.011, "PBEsol": 0.011}, "spin_in_its_sphere_in_HSE06": {"s": 0.002, "p": 0.006}, "isotropic_a_MHz": {"HSE06": 11.4, "DD-PBE0": 11.5, "r²SCAN": 12.7, "PBEsol": 12.1}, "core's_part_of_a_in_HSE06_MHz": -0.98, "axial_b_MHz": {"HSE06": 1.49, "DD-PBE0": 1.49, "r²SCAN": 1.58, "PBEsol": 1.5}, "principal_values_in_HSE06_MHz": [14.4, 10.0, 9.86], "axis_of_b_in_HSE06": "0.62 0.62 -0.48"}], "agreement_between_methods": {"about": "Each is against HSE06. The overlap is 1 − Σ|s − s′|/Σ(|s| + |s′|) over all atoms, and is 1 where their spins are the same. The counts and the mean are over the shells above that have a principal value of 5 MHz or more in HSE06, and the mean is of the changes' sizes, in the principal value whose axis lies nearest to that of HSE06's largest.", "DD-PBE0": {"overlap_of_the_atoms'_spins": 0.99, "shells_with_the_same_sign_of_a": "8 of 8", "same_strongest_shell": true, "mean_change_in_the_largest_principal_value_percent": 4}, "r²SCAN": {"overlap_of_the_atoms'_spins": 0.98, "shells_with_the_same_sign_of_a": "8 of 8", "same_strongest_shell": true, "mean_change_in_the_largest_principal_value_percent": 6}, "PBEsol": {"overlap_of_the_atoms'_spins": 0.93, "shells_with_the_same_sign_of_a": "8 of 8", "same_strongest_shell": true, "mean_change_in_the_largest_principal_value_percent": 19}}, "host_crystal": {"space_group": "Fd-3m", "primitive_cell_Å": ["0.0000 1.7799 -1.7799", "-1.7799 -1.7799 0.0000", "0.0000 1.7799 1.7799"], "supercell_matrix": [[-3, 0, 3], [-3, 0, -3], [-3, -6, -3]], "nearest_image_Å": 10.7}, "run_times": ["a rough start in PBEsol or PBEsol+U, an HSE06 relaxation, and the couplings in HSE06 and then in the three other methods, in VASP (216 atoms): 2,583 s on 16 vCPUs (AMD EPYC)."]}